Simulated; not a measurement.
{"material": "amorphous Al₀.₉Sn₀.₁O₁.₅₅ on 4H-SiC", "family": "amorphous insulators on GaN and silicon carbide", "design": {"channel": "4H-SiC", "host": "Al", "guest": "Sn", "share": 0.1, "nitrogen": 0}, "what": "band alignment of amorphous Al₀.₉Sn₀.₁O₁.₅₅ on 4H-SiC(0001)", "method": "The line-up is the mean of 10 stacks in r²SCAN, and the insulator's edges are the median of 6 vibrating cells in dielectric-dependent PBE0. All were quenched with the learned potential PET-MAD. The channel's edges are HSE06's, with spin–orbit coupling. The code is our DFT code, but for the channel's lattice and spin–orbit shift and the permittivity, which are VASP's. The interfaces are abrupt, with no interlayer. A stack has a gap if r²SCAN gives it over 0.3 eV at its one k-point. The others are averaged in, and the barriers are unsound if they are the majority. VASP is version 6.6.1, in our patched build r9 for the channel, and our patched build r10 for the permittivity. Stacks and cells of the glass are tested by their structures, with limits of our own, and those that fail are left out of the means. A stack fails if no chain of bonds leads through its insulator, if it holds a molecule of N₂, or if it partly crystallised. A cell of the glass fails for either of the last two reasons, and also counts as partly crystallised if neighbouring cations' bond-order vectors q₆ overlap by over 0.5 on average. One with a bond between two anions is also run in r²SCAN on 2×2×2 k-points, and fails unless it has a gap of at least 0.5 eV there. Any that fail several tests are counted under only one. The method's own check against measurements was made without these tests. In 1 of the 6 cells of the glass that count, the relaxation stopped with a force of over 0.1 eV/Å left. The largest is 0.50 eV/Å. In 1 of the 6 cells of the glass that count, the conduction edge passes over a different number of empty levels in the snapshot than at rest, so its shift with the vibrations is partly a change of level. PET-MAD gives forces in two ways, as the gradient of its energy and by a quicker direct prediction, which needn't agree with it. The glass alone was quenched with the gradient. The stacks, and the glasses in the method's own check against measurements, were quenched with the direct forces. On average, the middles of the stacks' films are 89% as dense as the glass. In 4 of the 10 stacks that count, a cation is bonded to only a few of the film's anions, all on one side, and so may be reduced. The optical permittivity is from r²SCAN in VASP.", "check_against_measurements": {"summary": "Barriers for holes were compared with 18 photoemission values from three groups, mostly of simple oxides on GaN. A change of insulator within one group's values was 0.63 eV off, against 1.03 eV for predicting no change, but among the metal oxides alone it was hardly better than predicting no change. Barriers for electrons failed the same check (1.6 eV off, no better than no change), and oxynitrides, the interface's own dipole and the other properties are unchecked.", "properties": {"barrier for holes": {"bar": "missed, with an error in a change of 0.63 eV, where 0.5 was allowed and predicting no change gives 1.03", "least_change_taken_as_resolved": "0.65 eV"}}, "failed": {"barrier for electrons": "an error in a change of 1.63 eV, against a bar of 0.50 and 1.60 for predicting no change"}}, "known_limit": "Against 12 measured cases on GaN and SiC, ten of this method's conduction edges were within about 0.8 eV, as often high as low. MgO's was about 3 eV too low, and that of an oxide of Al and Ti 1.5 eV too high. So a change in the barrier for electrons between insulators was no better than predicting none.", "caveats": ["By our own rule, a cell is partly crystallised if its cations' strongest Bragg peak is over half a perfect crystal's. Glassy ones have 0.15 to 0.4 of it, and some lie between.", "The hybrid's gaps of these glasses can miss those of real films by about 2 eV either way. Silica's is 9.9 eV against a measured 8.9 (Afanas'ev and Stesmans, 2000), and MgO's barriers on GaN are 2.3 eV for holes and 0.1 for electrons, against a measured 1.2 and 2.8 (Supardan and colleagues, 2019)."], "percent_of_stacks_with_a_gap": 20.0, "channel_gap_ev": 3.137, "values": {"electron_barrier_ev": null, "hole_barrier_ev": null, "insulator_gap_ev": 5.822, "density_g_cm3": 3.453, "optical_permittivity": 2.862}, "standard_errors_of_sampling": {"electron_barrier_ev": null, "hole_barrier_ev": null, "insulator_gap_ev": 0.121, "density_g_cm3": 0.108, "optical_permittivity": 0.06}, "tests_of_the_structures": {"stacks": {"calculated": 10, "passed": 10}, "cells_of_the_glass": {"calculated": 6, "passed": 6}}, "definitions": "The barrier for holes is the channel's valence edge less the insulator's, and that for electrons is the insulator's conduction edge less the channel's. By our own rule, the glass's valence edge passes over one filled level for every 20 anions, which in oxides usually puts it 0.2 to 0.7 eV under the highest, and with nitrogen can put it further. Its conduction edge passes over up to as many empty levels that are spread over fewer than ten atoms.", "notes_on_the_results": {"why_null": "Most of this design's stacks have no gap, so charge can cross their interfaces and pin the line-up. The mean barriers are left null, as are those of each stack with no gap. Values of electron_barrier_ev and hole_barrier_ev that aren't known to be sound are left out."}, "run_times": ["r²SCAN and HSE06 on the channel's crystal in our DFT code (8 atoms): 8 s on 16 vCPUs (Intel Xeon).", "melt and quench of the insulator on the channel with PET-MAD, 10 runs (292 atoms): 1,385 to 2,320 s each on 16 vCPUs (AMD EPYC).", "r²SCAN relaxation of the stack in our DFT code, 10 runs (388 atoms): 195 to 873 s each on 16 vCPUs (AMD EPYC, Intel Xeon).", "melt, quench and vibrations of the glass with PET-MAD, on its energy's gradient, 6 runs (125 atoms): 2,498 to 5,514 s each on 4 vCPUs (AMD EPYC, Intel Xeon).", "r²SCAN relaxation of the glass in our DFT code, 6 runs (125 atoms): 71 to 887 s each on 16 vCPUs (AMD EPYC, Intel Xeon).", "levels of the glass in our DFT code, once with HSE06 and twice with dielectric-dependent PBE0, 6 runs (125 atoms): 195 to 324 s each on 16 vCPUs (AMD EPYC)."]}